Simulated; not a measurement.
{"formula": "YbCuSb", "space_group": "P6_3/mmc", "property": "electric field gradients and quadrupole couplings", "method": {"name": "r²SCAN", "program": "dft", "known_error": "In our tests on 74 crystals, 83 quadrupole couplings of various elements lay typically 10% from the measured ones, and within 25% four times in five, though small ones can be far off."}, "notes": ["The gradients are for atoms at rest. Vzz is the tensor's principal value of largest size. A coupling is the size of eQVzz/h, for the isotope's tabulated quadrupole moment Q (Stone, IAEA, INDC(NDS)-0833, 2021).", "Spin–orbit coupling is left out, which can move the gradients at and beside Yb and Sb. In our tests it moved some heavy elements' by next to nothing, and Bi's in Bi₂Se₃ by over half.", "The remaining notes are on the crystal's structure and ground state.", "r²SCAN binds trivalent Yb too weakly, by about 0.6 eV for each Yb atom beyond its usual error, and divalent YbCl₂ by 0.4, in our tests against measurement."], "caution": "Some of these results are doubtful; see the notes after them.", "structure": {"cell": {"a": 4.425, "c": 7.894}, "sites": [["Yb", "2a", 0, 0, 0], ["Cu", "2c", "1/3", "2/3", 0.25], ["Sb", "2d", "1/3", "2/3", 0.75]], "relaxed_in": "r²SCAN", "starting_structure": "a calculated one from the Materials Project"}, "values": {"sites": {"Yb": {"Vzz_1e21_V_per_m2": null}, "Cu": {"Vzz_1e21_V_per_m2": 5.52, "asymmetry": 0.0, "Vzz_axis": "along c", "isotope": "63Cu", "quadrupole_coupling_size_MHz": 29.4, "highest_NQR_line_MHz": 14.7}, "Sb": {"Vzz_1e21_V_per_m2": -7.32, "asymmetry": 0.0, "isotope": "121Sb", "quadrupole_coupling_size_MHz": 96.1, "highest_NQR_line_MHz": 28.8}}}, "ground_state": {"method": "r²SCAN", "program": "dft", "energy_above_hull_meV_per_atom": 0, "magnetic_order": "none"}, "notes_on_the_results": {"notes": ["In 10²¹ V/m², Vzz comes out as −0.38 (asymmetry 0.00) at Yb. That isn't given as a value, since the f shell may be partly filled, and this calculation can't be relied on for which of its orbitals are filled.", "By Löwdin's projections, Cu's d orbitals hold 9.78 electrons, and dxy + dx²−y² − (dxz + dyz)/2 − dz² is −0.05, with z along the axis of Vzz. These counts move charge from anions to cations, so they compare only between sites with like neighbours, and to about 0.03 electron. A positive imbalance makes Vzz more positive, but uneven p orbitals, which aren't counted, often outweigh it.", "At Sb, a coarser mesh of k-points may change the gradient by up to a quarter, or by 0.04 × 10²¹ V/m² where it is small.", "The remaining notes are on the crystal's structure and ground state.", "The crystal's relaxation began in space group P6_3mc with 6 atoms in the primitive cell, and ended within 0.03 Å of the higher symmetry of space group P6_3/mmc.", "r²SCAN puts ytterbium's filled 4f states too high, which often closes a gap. In that functional the crystal's electrons nearly fill whole bands, so the real one may well be a semiconductor.", "Spin–orbit coupling takes the ground state's density of states at the Fermi level from 0.25 to 1.56 per eV per atom. So large a change may come from a sharp peak, and is then unreliable."]}, "run_times": {"this_property": ["r²SCAN single point with electric field gradients (6 atoms, 3,971 k-points): 26 s on 16 vCPUs (AMD EPYC).", "r²SCAN single point with electric field gradients (6 atoms, 1,800 k-points): 55 s on 4 vCPUs (AMD EPYC).", "r²SCAN single point (6 atoms, 847 k-points): 39 s on 4 vCPUs (AMD EPYC).", "Together these used 13 vCPU-minutes."]}}